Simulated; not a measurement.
{"material": "rutile TiO₂ with 1 Zn for Ti and 2 F for O in 16 formula units, in the lowest arrangement found, stress-free", "wanted": "its permittivity, soft modes and gap, as a capacitor's dielectric", "series": ["rutile TiO₂ with 1 M for Ti and 2 F for O in 16 formula units, in the lowest arrangement found, stress-free: M changes", "rutile TiO₂ with 1 Zn for Ti in 16 formula units, made neutral, in the lowest arrangement found, stress-free: what makes it neutral changes", "rutile TiO₂ with n times 1 Zn for Ti and 2 F for O, in the lowest arrangement found, stress-free: the share changes"], "method": "Plane-wave PAW DFT in VASP 6.6.1 (a patched build, r10), at 0 K and without spin, in a neutral periodic cell, Ti₁₅ZnO₃₀F₂. It has a cutoff of 600 eV, mostly the GW potentials, a correction for Pulay stress, and 8 k-points, moved a quarter of a step off Γ. The learned potential PET-MAD relaxed all 88 distinct arrangements of the added and missing atoms. It then searched for distortions from 222 shaken starts, and PBEsol relaxed its lowest 7 minima and went on from the lowest. The arrangements had two searches, of which the second and longer favoured symmetric ones, and replaced the first only if PBEsol put it 3 meV per formula unit lower. Each functional relaxed the atoms and the lattice itself, and went on downhill wherever a vibration at Γ was unstable, alone or with a strain, whose stiffness was taken from the learned potential. So only distortions with this cell's period were tried. Force constants are by central differences: along all 141 directions in PBEsol, and along the soft and polar ones (17 in r²SCAN+rVV10 and 20 in the LDA) in the others, with PBEsol's between the rest. Optical permittivities and Born charges are by perturbation theory, which VASP doesn't have for meta-GGAs. So each permittivity that is labelled r²SCAN+rVV10 has that functional's structure and forces, but PBEsol's optical part and Born charges on that structure. For fields of 1 MV/cm, the atoms are relaxed at fixed strain under the field's forces on their zero-field Born charges, with the symmetry that the field leaves. Gaps are on a finer mesh through Γ. A hybrid's is for the r²SCAN+rVV10 structure, as PBEsol's gap there plus the hybrid's change from it on a coarse mesh. The dielectric-dependent hybrid is PBE0 with its share of exact exchange set to 1 over PBEsol's mean optical permittivity there. In r²SCAN+rVV10 the force on an atom of Zn has a numerical ripple as it crosses the real-space grid. That was measured by sliding the whole crystal rigidly, at one k-point, and taken off the force constants, though some of it remains in the structure and in the values in a field. ", "definitions": "Permittivities are relative and at fixed strain, for one domain with classical ions at 0 K, and have no part from moving walls, hopping defects or carriers. a, b and c are the conventional axes of the ideal rutile structure, as this cell deforms them. Where it shears them, values along a, b and c are along the three perpendicular directions that lie nearest to them. A mean is a third of the trace. A numerical range is for every force constant being 0.1 eV/Å² stiffer or softer, and a permittivity is given as over a value where a direction that carries a dipole is too flat to resolve. The permittivity between two fields is the change in electric displacement over the change in field, each applied to the relaxed cell. An axis's soft mode is the lowest transverse vibration that gives at least a tenth of the ions' permittivity along it, or else the one that gives most. Where several give about a tenth, a slight change in the forces can change which that is. A negative frequency is an imaginary one. A polar distortion is one that allows a polarisation which the ions on their ideal sites wouldn't, and may be only a dopant's off-centring. Shifts are from the nearest ideal sites, less the anions' mean shift. Their polarisation has no part from the electrons, and includes that of the atoms that move around a dopant or vacancy, which isn't ferroelectricity. Space groups hold within 0.012 Å, and coordinations are Hoppe's effective ones. A cell's framework is the bonds of the cations on Ti's sites, up to 1.3 times each one's mean length. The cell counts as its phase while it keeps most of the ideal framework's bonds, gains few others, and keeps roughly its shape, so it may be tilted, distorted, or rebuilt around a dopant.", "known_errors": ["Against measurements, where the first method is judged by marks that were set beforehand. In these checks alone, a cell with any polar distortion counts as having a 1/ε of 0, since none of the measured crystals is ferroelectric.", "1/ε of rutile, anatase, SnO₂ and GeO₂ at room temperature, in r²SCAN+rVV10, PBEsol and the LDA: 7 values are off by a mean 27%, 31% and 21%, or with signs −23%, −31% and −19% (mark 20%). That misses.", "1/ε of rutile, titanates and BaZrO₃ under 50 K, in r²SCAN+rVV10, PBEsol and the LDA: 6 values are off by a mean 32%, 49% and 31%, or with signs −27%, −49% and −2.7% (mark 20%). That misses.", "1/ε between undoped oxides or their axes, in r²SCAN+rVV10, PBEsol and the LDA: 20 changes are off by 23%, 24% and 26% of their mean size (mark 50%); the sign is right in 20, 20 and 20 of 20 (mark 80%). That passes. Scored again afterwards, with each polar cell's own permittivity: 20 changes are off by 24%, 26% and 26% of their mean size; the sign is right in 20, 19 and 20 of 20.", "1/ε with doping or alloying, in rutile, perovskites and MgO, where Al in rutile has only a sign, in r²SCAN+rVV10, PBEsol and the LDA: 7 changes are off by 132%, 122% and 136% of their mean size (mark 50%); the sign is right in 8, 5 and 7 of 10 (mark 80%). That misses. Scored again afterwards, with each polar cell's own permittivity: 7 changes are off by 62%, 72% and 63% of their mean size; the sign is right in 8, 6 and 7 of 10.", "SrTiO₃'s permittivity between ±1 MV/cm at room temperature, from a fit that is probably extrapolated, and which of two directions in rutile a field lowers more, in r²SCAN+rVV10, PBEsol and the LDA: 1 value is off by 39%, 54% and 17%, or with signs 39%, 54% and 17% (mark 30%); the sign is right in 1, 1 and 1 of 1 (mark 100%). That misses.", "Undoped oxides' soft modes at room temperature, in r²SCAN+rVV10, PBEsol and the LDA: 11 values are off by a mean 17%, 27% and 15%, or with signs −14%, −27% and −9% (mark 15%). That misses.", "Undoped oxides' lattice constants at room temperature, in r²SCAN+rVV10, PBEsol and the LDA: 12 values are off by a mean 0.2%, 0.3% and 1.2%, or with signs −0.2%, −0.3% and −1.2% (mark 0.5%). That passes.", "Undoped oxides' optical permittivity, which for the first method is PBEsol's on its structure, in r²SCAN+rVV10, PBEsol and the LDA: 7 values are off by a mean 15%, 16% and 15%, or with signs 15%, 16% and 15% (mark 10%). That misses.", "Undoped oxides' gaps, mostly optical ones, in HSE06, the dielectric-dependent hybrid, r²SCAN+rVV10, PBEsol and the LDA: 18 values are off by a mean 8%, 6%, 29%, 42% and 40%, or with signs −2.6%, 3.0%, −29%, −42% and −40% (mark 10%); 11 changes are off by 38%, 20%, 38%, 48% and 43% of their mean size (mark 50%); the sign is right in 10, 11, 10, 9 and 10 of 11 (mark 80%). That passes.", "Undoped rutile TiO₂ is much too soft here. Its permittivity in r²SCAN+rVV10 is about 270 along a and 440 along c, against a measured 90 and 167 at room temperature, and 115 and 251 at 4 K (Samara and Peercy). So it probably turns polar too readily with strain or dopants. In PBEsol even the stress-free crystal distorts, by its vibration at (½, ½, ¼), which the real one doesn't.", "A ferroelectric cell's permittivity is that of one frozen domain. So a dopant or strain that makes it more polar can lower it here, and yet raise it at room temperature, by bringing the Curie point nearer. No such permittivity has a check against measurements.", "A finer k-mesh moved a soft mode's force constant by up to 0.1 eV/Å² in rutile, anatase and SrTiO₃, which is about 3% of a permittivity of 100, and 30% of one of 1,000. Equivalent axes can differ by as much. Four cases were repeated whole on finer meshes, which moved their gaps by under 1%.", "In the first 63 repeats in Quantum ESPRESSO, with other potentials, PBEsol's 1/ε differed by a median 3%. Soft crystals differed more: KTaO₃'s permittivity was about 330 here and 2,500 there, and BaO's 109 and 75.", "A doped cell is one arrangement, and not an average over them. So the arrangement, and the cell's shape, can decide the sign of a change, and of a trend with the share.", "The learned potential slightly favours polar forms. Of the first 135 cells that were searched again from another seed, two ended lower, by 1 and 4 meV per formula unit. "], "doubts": ["Some of these results are doubtful; see the notes after them."], "principal_static_permittivities": {"PBEsol": [270, 282, 491], "LDA": [135, 163, 342]}, "optical_permittivity_along_a_b_c": {"PBEsol": [6.7, 6.7, 8.06], "LDA": [6.82, 6.82, 8.18]}, "along c (the most polarisable axis in PBEsol)": {"static_permittivity's_numerical_range": {"PBEsol": [319, 420], "LDA": [300, 391]}, "permittivity_between_fields_of_±1_MV_per_cm": {"PBEsol": 296, "LDA": 205}, "polarisation_gained_in_each_field_uC_per_cm2": {"PBEsol": [18.01, 34.25], "LDA": [18.1, 18.1]}, "energy_stored_in_each_field_J_per_cm3": {"PBEsol": [7.7, 7.7], "LDA": [7.68, 7.68]}}, "soft_mode_along_a_b_c_per_cm": {"PBEsol": [42, 42, 42], "LDA": [66, 66, 57]}, "its_share_of_the_ions'_permittivity": {"PBEsol": [0.48, 0.48, 0.16], "LDA": [0.27, 0.27, 0.54]}, "the_cell's_lowest_and_highest_optical_vibration_per_cm": {"PBEsol": [42, 804]}, "gap_eV": {"PBEsol": 2.04, "LDA": 1.97, "HSE06": 3.54, "dielectric-dependent hybrid": 3.24}, "dielectric-dependent_hybrid's_share_of_exact_exchange": 0.138, "space_group": {"r²SCAN+rVV10": "C2/m", "PBEsol": "Cm, with a polar distortion", "LDA": "C2/m"}, "a_b_c_A": {"PBEsol": [4.608, 4.608, 2.947], "LDA": [4.563, 4.563, 2.926]}, "angles_deg": {"PBEsol": [89.9, 89.9, 89.2], "LDA": [89.9, 89.9, 89.4]}, "volume_per_formula_unit_A3": {"PBEsol": 31.28, "LDA": 30.45}, "polarisation_of_the_ions'_shifts_by_formal_charges_uC_per_cm2": {"PBEsol": 4.9, "LDA": 0.0}, "changes": {"from": "rutile TiO₂, stress-free", "the permittivity between fields of ±1 MV/cm along the most polarisable axis": {"PBEsol": -119.0, "LDA": -67.0, "methods_agree_on_the_sign": "yes"}, "the gap, in eV": {"PBEsol": 0.17, "LDA": 0.13, "HSE06": 0.14, "dielectric-dependent hybrid": 0.24, "methods_agree_on_the_sign": "yes"}}, "notes_on_the_results": {"doubts": ["In r²SCAN+rVV10 a vibration that carries a dipole is so soft that the static permittivity along c (the most polarisable axis in PBEsol) is uncertain by more than 20%.", "The cell has a polar distortion in PBEsol but not in r²SCAN+rVV10 and the LDA, so their static permittivities lie on opposite sides of a polar instability.", "In PBEsol a field of 1 MV/cm seems to switch the cell to another polarisation or form, which may even lie slightly lower, so the permittivity between the fields includes that jump, and may not be reversible.", "In PBEsol the cell is polar, so its permittivity may be a frozen ferroelectric's, and far from that at room temperature."]}, "run_times": ["a search with the learned potential PET-MAD, 3 runs (48 atoms): 390 to 584 s each on 16 vCPUs (AMD EPYC).", "a search with the learned potential PET-MAD, 3 runs (48 atoms): 292 to 404 s each on 32 vCPUs (AMD EPYC, Intel Xeon).", "PBEsol relaxation in VASP, 28 runs (48 atoms): 133 to 1,278 s each on 32 vCPUs (AMD EPYC, Intel Xeon).", "PBEsol forces on displaced atoms in VASP, 16 runs (48 atoms): 1,201 to 2,490 s each on 32 vCPUs (AMD EPYC, Intel Xeon).", "r²SCAN+rVV10 relaxation in VASP, 4 runs (48 atoms): 766 to 3,155 s each on 32 vCPUs (AMD EPYC, Intel Xeon).", "PBEsol permittivity and Born charges by perturbation theory in VASP, 3 runs (48 atoms): 2,458 to 3,486 s each on 32 vCPUs (AMD EPYC, Intel Xeon).", "r²SCAN+rVV10 forces on displaced atoms in VASP, 10 runs (48 atoms): 659 to 1,984 s each on 32 vCPUs (AMD EPYC, Intel Xeon).", "r²SCAN+rVV10 forces on a crystal that slides across the grid in VASP, 2 runs (48 atoms): 1,374 to 2,451 s each on 16 vCPUs (AMD EPYC).", "r²SCAN+rVV10 relaxation under constant forces in VASP, 3 runs (48 atoms): 2,384 to 3,061 s each on 32 vCPUs (Intel Xeon).", "r²SCAN+rVV10 levels on a fine mesh in VASP (48 atoms): 1,434 s on 32 vCPUs (AMD EPYC).", "PBEsol relaxation under constant forces in VASP, 4 runs (48 atoms): 401 to 1,320 s each on 32 vCPUs (AMD EPYC).", "PBEsol levels on a fine mesh in VASP, 4 runs (48 atoms): 570 to 1,051 s each on 32 vCPUs (AMD EPYC, Intel Xeon).", "LDA relaxation in VASP, 3 runs (48 atoms): 187 to 1,529 s each on 32 vCPUs (AMD EPYC, Intel Xeon).", "LDA forces on displaced atoms in VASP, 4 runs (48 atoms): 784 to 1,724 s each on 32 vCPUs (AMD EPYC, Intel Xeon).", "LDA permittivity and Born charges by perturbation theory in VASP (48 atoms): 2,654 s on 32 vCPUs (AMD EPYC).", "LDA relaxation under constant forces in VASP (48 atoms): 816 s on 32 vCPUs (Intel Xeon).", "LDA levels on a fine mesh in VASP (48 atoms): 718 s on 32 vCPUs (AMD EPYC).", "HSE06 single point in VASP, 3 runs (48 atoms): 1,232 to 2,136 s each on 32 vCPUs (AMD EPYC, Intel Xeon).", "dielectric-dependent hybrid single point in VASP (48 atoms): 1,419 s on 32 vCPUs (Intel Xeon)."]}